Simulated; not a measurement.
{"formula": "CdIn4As4S", "space_group": "R3m", "property": "point defect", "of": {"defect": "interstitial H"}, "method": {"name": "HSE06 supercell at one k-point, with the atoms held where r²SCAN+rVV10 left them after a search in PBEsol, and corrected for its size", "program": "VASP 6.6.1, with our DFT code for the band gap and the permittivities, and pydefect 0.10.1 for the correction", "known_error": "Hydrogen's levels were 0.09 eV from measured ones on average in eight semiconductors."}, "notes": ["Charges from +1 to −1 were calculated, in a supercell of 70 atoms whose images lie 11.3 Å apart. There, at one mean-value k-point, away from Γ, VASP relaxed twelve defect structures with PBEsol, and then, with r²SCAN+rVV10, the best at each charge that the defect held. A relaxation stops, often at its first step in the second functional, once it is predicted to gain under 4 meV more in the first or 8 meV in the second, and that gain is counted. One that runs out of steps may have up to 50 meV left. The size correction (after Kumagai and Oba) uses a static permittivity of 12.6 to 12.9 by axis, from our DFT code's perturbation theory with r²SCAN. That functional gives this crystal a direct gap of only 0.19 eV, so the permittivity is a rough one, from a coarse k-mesh that avoids the points of high symmetry.", "A shallow level's depth isn't the hybrid's own, since the model takes its mass and permittivity from the study in r²SCAN."], "caution": "Some of these results are doubtful; see the notes after them.", "values": {"host_band_gap_eV": 0.47, "stable_charges": [1, 0], "transition_levels": [{"charges": "+1/0", "above_valence_band_eV": 0.47, "below_conduction_band_eV": 0.0, "kind": "shallow donor"}]}, "structure": {"cell": {"a": 4.275, "c": 52.262}, "sites": [["Cd", "3a", 0, 0, 0], ["In", "3a", 0, 0, 0.1996], ["In", "3a", 0, 0, 0.3983], ["In", "3a", 0, 0, 0.6003], ["In", "3a", 0, 0, 0.7988], ["As", "3a", 0, 0, 0.1489], ["As", "3a", 0, 0, 0.5496], ["As", "3a", 0, 0, 0.7481], ["As", "3a", 0, 0, 0.9504], ["S", "3a", 0, 0, 0.3504]], "relaxed_in": "r²SCAN+rVV10", "starting_structure": "a calculated one from the Materials Project"}, "ground_state": {"method": "r²SCAN+rVV10", "program": "our DFT code", "energy_above_hull_meV_per_atom": 13, "magnetic_order": "none"}, "notes_on_the_results": {"notes": ["VASP then ran HSE06 on two of the defect's structures and on the perfect cell, with the atoms held. Those are the states that were stable in r²SCAN or might become so, and the hybrid hasn't tested any other charge. The valence-band top is the perfect cell's highest level, moved by r²SCAN's step from its k-point to the true top, and the gap of 0.5 eV is HSE06's by our DFT code.", "As the Fermi level rises through the gap, the defect's charge goes from +1 to 0. (+1/0) is shallow: no deeper state of its electron was found, and a hydrogen-like model with a calculated band mass of 0.059 free-electron masses binds it by under 0.01 eV. No negative state was found to be stable in the gap.", "Counting from the valence-band top, the study from r²SCAN+rVV10's energies, in the same gap, has (+1/0) shallow, under 0.01 eV from the conduction-band bottom by a hydrogen-like model.", "At a charge of +1, it has 1 As at 1.56 Å.", "In HSE06 some of the charge is in a band at a charge of 0, so that state is left out.", "These further numbers aren't settled. A state at a charge of 0 isn't counted, since some of the charge is in a band. If it is counted, then by HSE06's own states, at +1 and 0, (+1/0) lies 1.22 eV inside the conduction band. The energy of so spread an electron depends on the cell. At its one k-point, the perfect crystal's lowest empty level lies 1.43 eV above the conduction-band bottom, and the electron gains up to 0.07 eV by exchange with itself.", "Only its likeliest places were calculated, so a lower one may have been missed. With so narrow a gap in r²SCAN the bands are far from parabolic, so the band mass is rough, and so is a shallow level's depth. Only the nearest neighbours are listed, so longer bonds may be left out.", "The remaining notes are on the crystal's structure and ground state.", "In r²SCAN+rVV10, a gap as narrow as this crystal's is often half the real one, or less."]}, "run_times": {"this_property": ["Our DFT code, r²SCAN single point, 2 runs (10 atoms): 8 s (49 k-points) and 16 s (169 k-points) on 4 vCPUs (AMD EPYC).", "Our DFT code, r²SCAN single point with band energies, 4 runs (10 atoms, 100 k-points): from 12 s (bands at 8 k-points) to 32 s (bands at 55 k-points) on 4 vCPUs, summing to 70 s.", "Our DFT code, HSE06 single point (10 atoms, 64 k-points): 59 s on 16 vCPUs (AMD EPYC).", "Our DFT code, HSE06 single point with band energies (10 atoms, 64 k-points, bands at 3 k-points): 1.8 min on 16 vCPUs (AMD EPYC).", "Our DFT code, r²SCAN DFPT permittivity and Born charges with their ground state (10 atoms, 25 k-points): 3.0 min on 4 vCPUs (AMD EPYC 9R45).", "Our DFT code, r²SCAN DFPT Γ-point phonons with their ground state (10 atoms, 25 k-points): 42 min on 4 vCPUs (Intel Xeon 6975P-C).", "pydefect, finite-size charge corrections, 13 runs: 2 to 3 s each on 4 vCPUs (AMD EPYC), summing to 27 s.", "Its runs, timed or not, include those on the perfect crystal, and the semilocal search for the defect's structures."]}}